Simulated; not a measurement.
{"formula": "Na2C2O4", "space_group": "P2_1/c", "property": "spin–orbit splittings at the band edges", "method": {"name": "r²SCAN with spin–orbit coupling", "program": "dft", "known_error": "In our tests on 11 semiconductors with no atom heavier than tellurium, r²SCAN's split-off energies were typically 5% under the measured ones (in Carrier and Wei, arXiv:cond-mat/0403409), while its gaps are usually too narrow, and its spin splittings have had only one test against measurement (Sakano et al., arXiv:1205.3005)."}, "notes": ["The bands, and so the gap, were made self-consistent with spin–orbit coupling, with no atom moved.", "The crystal has an inversion, which with time reversal keeps every level twofold, so no band's spins are split.", "Coordinates of k are in the reciprocal axes of the conventional cell.", "The remaining notes are on the crystal's structure and ground state.", "The gap in r²SCAN is typically 20 to 30% too narrow, by our tests."], "caution": "The crystal's structure or ground state is in some doubt; see the notes after the results.", "values": {"r²SCAN_gap_without_the_coupling_eV": 3.86, "r²SCAN_gap_with_the_coupling_eV": 3.86, "valence_top_at": "zone-boundary point k = (0.5, 0.5, −0.5)", "conduction_bottom_at": "zone-boundary point k = (0.5, 0, 0)", "valence_spin_splitting_meV": 0, "valence_spin_splitting_coefficient_α_eV_Å": 0, "conduction_spin_splitting_meV": 0, "conduction_spin_splitting_coefficient_α_eV_Å": 0}, "structure": {"cell": {"a": 3.435, "b": 5.245, "c": 10.347, "beta": 92.44}, "sites": [["Na", "4e", 0.2005, 0.0565, 0.1439], ["C", "4e", 0.3851, 0.0429, 0.4361], ["O", "4e", 0.2752, 0.2292, 0.9301], ["O", "4e", 0.3276, 0.6224, 0.8496]], "relaxed_in": "r²SCAN", "starting_structure": "a measured one from the Crystallography Open Database"}, "ground_state": {"method": "r²SCAN", "program": "dft", "energy_above_hull_meV_per_atom": 22, "magnetic_order": "none"}, "notes_on_the_results": {"notes": ["Without the coupling, neither edge is a threefold level that lies clear of the other bands, so no split-off energy is given.", "The remaining notes are on the crystal's structure and ground state.", "Learned potentials relaxed some other structures of this formula and put them higher, and DFT didn't calculate them, so one may still be lower."]}, "run_times": {"this_property": ["r²SCAN+SOC single point with band energies (16 atoms, 56 k-points, with a search for the band edges over many further k-points): 10 s on 16 vCPUs (AMD EPYC)."]}}